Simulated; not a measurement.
{"film": "phosphosilicate glass with one P to eight Si", "gas": "HCl", "bond": "P–O", "reaction": "P–O + HCl → P–Cl + H–O", "method": "Plane-wave PAW DFT in VASP 6.6.1, at Γ, in fixed periodic cells with one molecule and no spin. The learned potential PET-MAD, with D3(BJ), proposed paths from each bond's roomiest sides, chose the bonds that DFT repeats, and chose the optimiser's steps. r²SCAN+rVV10 converged every minimum and saddle on its own forces at 400 eV, and relaxed down both sides of each saddle. Vibrations, and the energies that an outcome or a doubt quotes, are also at those settings. The other energies are single points at those structures, at 600 eV and with harder PAW datasets for most non-metals, in r²SCAN+rVV10, r²SCAN, rev-vdW-DF2 and PBE0-D3(BJ), of which the last three may prefer other structures. The top and the products were also tried as a triplet and with opposed spins, in r²SCAN+rVV10.", "cells": "The film is modelled by 5 periodic cells, with no surface, which were chosen from 12 for a low energy and a wide gap. Each was built from chosen groups, with no dangling bond, by Wooten, Winer and Weaire's bond switching on our own rough springs, at a chosen 2.2 g/cm³, so its chemistry is assumed, and a deposited film has more defects. The learned potential PET-MAD-S 1.6 then relaxed each, with or without a brief anneal, and kept whichever of 50 or more local disturbances lowered it, and r²SCAN+rVV10 relaxed it to zero stress. This record uses 3 of them, with their atoms relaxed again in VASP.", "atoms_in_a_cell": {"Si": 32, "P": 4, "O": 74}, "check_against_measurements": "These reactions missed our check against the literature, which is thin, and covers only H₂O and H₂ at Si–O, Ge–O, Si–Si and Si–N. With zero-point energies, r²SCAN+rVV10's lowest energies of reaction were 0.5 to 1.6 eV under four measured enthalpies, in silica, a sodium silicate and amorphous silicon, with one sign right. That mean error of 1.1 eV, or 530% of their size, misses both our first mark of 35% and the looser 0.3 eV that replaced it. Looking afterwards, we found each measured value between our lowest and typical ones, so these quickly made cells' most strained bonds are probably weaker than those that such measurements see. Only two of three measured orders were right, as H₂ came out harder to free from silicon than from its nitride. Two barriers met their mark of 25% on average, which says little: H₂'s release from silicon was 36% too high, and SiO₂'s typical barrier for H₂O matched a value that a model only extrapolates from the growth of cracks.", "known_errors": "In 14 such reactions of small molecules, all four functionals put the top too low against CCSD(T), by 0.16 to 0.23 eV on average (12 to 18%). So their agreement doesn't bound the error, and a rate may be 10³ to 10⁴ times too high at 25 °C, though tunnelling would raise the true one. Their energies of reaction were 0.03 to 0.05 eV off (4 to 8%). At 26 bonds in films, none of them a sulphide or selenide, our second DFT code agreed in r²SCAN+rVV10 to about 0.01 eV (1 to 2%). So did a 2×2×2 mesh, but for In₂O₃ and silicon's Si–Si, where it was 0.05 to 0.08 eV higher (3 to 13%). The search can miss the molecule's lowest pose near a bond, which leaves a barrier too low. The rest is by the learned potential. In a cell twice as wide, tops moved by 0.05 eV on average (3%) and products by 0.08 eV (13%), mostly down. The choice of random bonds leaves a typical value unsure by about 0.2 eV (11% of a top, and 27% of an energy of reaction), and a lowest value depends on these cells' few most strained bonds. In eight cases of silicon's compounds with no metal, a search with twice the effort moved no lowest or median top or energy of reaction by over 0.07 eV (7% of their mean size).", "definitions": "The molecule H–Y splits across one of the film's bonds M–X, to give M–Y and X–H. Here M is P, X is O, and Y is the molecule's Cl. Paths on which the molecule first adds to M's P=O, whose O then passes H to X, were searched too. Energies over the free gas include the strain of making room in a cell of fixed volume, which a surface would spare, and which can outweigh the bonds' own energies in a dense film or for a large molecule. The molecule reacts alone, inside the film. A second molecule, a surface, a charge or a radical can lower the barrier greatly. Other reactions, as where H goes to an atom that isn't bonded to M, weren't searched, and may be easier or end lower. These products too may lie lower once they have moved further apart. The top is the path's highest saddle, and the barrier counts from the lowest minimum found before it, which is usually the intact molecule near the bond or bound to M. Its way through the film to that minimum isn't included, and may be the slower step. The potential also proposed other forms of the molecule and of the products near the path's two ends, and the ways between those and the path weren't followed. The energy of reaction is that of the products' lowest form found. Where the film relaxed lower once the gas was taken away, energies count from that. Rates are for one bond, by harmonic transition-state theory, with no tunnelling or back reaction. Only the molecule, M, X and X's own H vibrate, none more softly than 60 cm⁻¹. A prefactor goes with the barrier as given, and so holds the zero-point term. The rate at 1 bar is the rate once there times the chance that a molecule is there, in equilibrium with an ideal gas, and free energies have each gas at 1 bar. The film needn't last at these temperatures.", "search": "The cells have 36 such bonds. The potential searched 24 at random, and 12 more whose tops or products were their cell's lowest in a quicker look at the rest. At the random ones it found a saddle at 23 and the molecule splitting at another bond first at 1. Those counts aren't DFT's. At each bond with a barrier the potential then tried eight more poses of the intact molecule, and any in which the film had moved far or settled was passed over. DFT relaxed the lowest if it looked likely to add at least 0.08 eV and a tenth to the barrier, beyond any lasting change of the film at the path's start. The potential also tried these bonds' products with Y and P's terminal O exchanged, and DFT relaxed any clearly lower form. Where like gases had a path by way of P=O at a bond, their saddles were tried there too, and the run times include those gases' searches. A bond's products may be those of another path there, with Y on another side of P.", "summary_eV": {"the lowest top over the free gas": {"r²SCAN+rVV10": 1.19, "r²SCAN": 1.52, "rev-vdW-DF2": 1.21, "PBE0-D3(BJ)": 1.3, "note": "The path's stretches weren't all joined by saddles' own descents, so it may have a further hump."}, "the barrier at the bond with the lowest top": {"r²SCAN+rVV10": 1.52, "r²SCAN": 1.55, "rev-vdW-DF2": 1.38, "PBE0-D3(BJ)": 1.55, "note": "The path's stretches weren't all joined by saddles' own descents, so it may have a further hump."}, "the lowest energy of reaction": {"r²SCAN+rVV10": -0.24, "r²SCAN": 0.01, "rev-vdW-DF2": -0.22, "PBE0-D3(BJ)": -0.22}, "a typical top over the free gas": {"r²SCAN+rVV10": 1.74, "r²SCAN": 2.04, "rev-vdW-DF2": 1.71, "PBE0-D3(BJ)": 1.81, "note": "It's over 3 bonds. A doubt at one of them: The path's stretches weren't all joined by saddles' own descents, so it may have a further hump. A doubt at one of them: The path's stretches weren't all joined by saddles' own descents, so it may have a further hump."}, "a typical barrier": {"r²SCAN+rVV10": 2.1, "r²SCAN": 2.12, "rev-vdW-DF2": 1.95, "PBE0-D3(BJ)": 2.12, "note": "It's over 3 bonds. A doubt at one of them: The path's stretches weren't all joined by saddles' own descents, so it may have a further hump. A doubt at one of them: The path's stretches weren't all joined by saddles' own descents, so it may have a further hump."}, "a typical energy of reaction": {"r²SCAN+rVV10": 0.48, "r²SCAN": 0.77, "rev-vdW-DF2": 0.53, "PBE0-D3(BJ)": 0.52, "note": "It's over 3 bonds."}}, "methods_agree_on": {"the sign of the lowest energy of reaction": false, "the sign of a typical energy of reaction": true, "the order of the bonds' tops": true, "the order of their energies of reaction": true}, "bonds": [{"cell": 1, "atoms_M_and_X": [33, 82], "chosen_for": "a low top", "outcome": "The path has 2 saddles. With the rest of the film held, the reacting atoms have no unstable vibration at the top, so their softest stands in for it, and any rate is rougher.", "over_the_free_gas_and_the_bare_film_eV": {"before the top": {"r²SCAN+rVV10": -0.34, "r²SCAN": -0.03, "rev-vdW-DF2": -0.17, "PBE0-D3(BJ)": -0.25}, "top": {"r²SCAN+rVV10": 1.19, "r²SCAN": 1.52, "rev-vdW-DF2": 1.21, "PBE0-D3(BJ)": 1.3}, "products": {"r²SCAN+rVV10": 0.72, "r²SCAN": 1.05, "rev-vdW-DF2": 0.76, "PBE0-D3(BJ)": 0.82}}, "barrier_eV": {"r²SCAN+rVV10": 1.52, "r²SCAN": 1.55, "rev-vdW-DF2": 1.38, "PBE0-D3(BJ)": 1.55}, "r²SCAN+rVV10": {"zero-point_energies_to_add_eV": {"before the top": 0.06, "top": 0.12, "products": 0.14}, "each_step's_start,_saddle_and_end_over_the_path's_start,_at_the_search's_settings,_eV": [[0.0, 1.22, 0.87], [1.16, 1.6, 1.18]], "bare_film": {"M's_neighbours_Å": "O 1.45, O 1.55, O 1.58, O 1.60", "X's_neighbours_Å": "P 1.59, P 1.60", "angles_at_X_from_M_degrees": [133], "distances_Å": {"M–X": 1.6}, "Bader_charges": {"M": 3.76, "X": -1.57}, "gap_at_Γ_eV": {"r²SCAN+rVV10": 5.77, "PBE0-D3(BJ)": 7.79}}, "before the top": {"distances_Å": {"M–X": 1.58, "M–Y": 3.43, "Y–H": 1.36, "X–H": 2.82}, "Bader_charges": {"M": 3.78, "X": -1.57, "Y": -0.51, "H": 0.47}, "Y's_neighbours_Å": "H 1.36", "gap_at_Γ_eV": {"r²SCAN+rVV10": 5.7, "PBE0-D3(BJ)": 7.53}}, "top": {"distances_Å": {"M–X": 2.37, "M–Y": 1.97, "Y–H": 3.16, "X–H": 1.55}, "Bader_charges": {"M": 3.55, "X": -1.49, "Y": -0.57, "H": 0.7}, "other_bonds_changed": {"made": {"O–H(H)": 1}}, "gap_at_Γ_eV": {"r²SCAN+rVV10": 4.99, "PBE0-D3(BJ)": 7.0}}, "products": {"distances_Å": {"M–X": 2.75, "M–Y": 1.98, "Y–H": 3.56, "X–H": 1.02}, "Bader_charges": {"M": 3.54, "X": -1.48, "Y": -0.59, "H": 0.69}, "Y's_neighbours_Å": "P 1.98", "gap_at_Γ_eV": {"r²SCAN+rVV10": 5.19, "PBE0-D3(BJ)": 7.18}}, "atoms_about_M_at_the_top_Å": "P(M) 0.00 0.00 0.00; O -0.07 -1.48 -0.36; O 0.45 0.96 -1.11; O 1.25 0.12 0.96; Cl(Y) -1.46 0.58 1.19; H(H) -0.34 0.90 -1.75; O(X) -1.66 0.09 -1.69; P 1.27 -0.54 2.42; P -3.00 0.77 -1.53; O -2.57 -2.43 -0.40; O -3.09 2.06 -0.84; O -4.00 -0.27 -0.89; O -3.53 0.87 -3.02; O -1.24 1.64 -4.50", "rates": {"25 °C": {"log10_prefactor_per_s": 11.3, "log10_rate_once_there_per_s": -14.5, "log10_rate_at_1_bar_per_s": -17.1, "its_range_over_the_methods": [-22.7, -17.1], "free_energy_of_reaction_eV": 1.3}, "400 °C": {"log10_prefactor_per_s": 11.8, "log10_rate_once_there_per_s": 0.4, "log10_rate_at_1_bar_per_s": -5.1, "its_range_over_the_methods": [-7.5, -5.1], "free_energy_of_reaction_eV": 1.91}, "900 °C": {"log10_prefactor_per_s": 11.9, "log10_rate_once_there_per_s": 5.4, "log10_rate_at_1_bar_per_s": -0.9, "its_range_over_the_methods": [-2.3, -0.9], "free_energy_of_reaction_eV": 2.7}}}, "doubts": ["Some of these results are doubtful; see the notes after them."], "notes_on_the_results": {"doubts": ["The path's stretches weren't all joined by saddles' own descents, so it may have a further hump."]}}, {"cell": 1, "atoms_M_and_X": [34, 98], "chosen_for": "a low top and low products", "outcome": "The path has 2 saddles. The products' lowest form is 0.26 eV under the path's own end.", "over_the_free_gas_and_the_bare_film_eV": {"before the top": {"r²SCAN+rVV10": -0.44, "r²SCAN": -0.17, "rev-vdW-DF2": -0.38, "PBE0-D3(BJ)": -0.42}, "top": {"r²SCAN+rVV10": 1.21, "r²SCAN": 1.48, "rev-vdW-DF2": 1.17, "PBE0-D3(BJ)": 1.26}, "products": {"r²SCAN+rVV10": -0.23, "r²SCAN": 0.04, "rev-vdW-DF2": -0.25, "PBE0-D3(BJ)": -0.19}}, "barrier_eV": {"r²SCAN+rVV10": 1.65, "r²SCAN": 1.66, "rev-vdW-DF2": 1.56, "PBE0-D3(BJ)": 1.67}, "r²SCAN+rVV10": {"zero-point_energies_to_add_eV": {"before the top": 0.05, "top": 0.1, "products": 0.14}, "top's_imaginary_wavenumber_with_the_rest_of_the_film_held_per_cm": 67, "each_step's_start,_saddle_and_end_over_the_path's_start,_at_the_search's_settings,_eV": [[0.0, 1.47, 1.15], [1.15, 1.68, 0.51]], "bare_film": {"M's_neighbours_Å": "O 1.45, O 1.55, O 1.57, O 1.58", "X's_neighbours_Å": "P 1.58, Si 1.64", "angles_at_X_from_M_degrees": [143], "distances_Å": {"M–X": 1.58}, "Bader_charges": {"M": 3.77, "X": -1.61}, "gap_at_Γ_eV": {"r²SCAN+rVV10": 5.77, "PBE0-D3(BJ)": 7.79}}, "before the top": {"distances_Å": {"M–X": 1.58, "M–Y": 4.89, "Y–H": 1.3, "X–H": 6.01}, "Bader_charges": {"M": 3.76, "X": -1.61, "Y": -0.37, "H": 0.36}, "Y's_neighbours_Å": "H 1.30", "gap_at_Γ_eV": {"r²SCAN+rVV10": 5.76, "PBE0-D3(BJ)": 7.8}}, "top": {"distances_Å": {"M–X": 2.2, "M–Y": 2.02, "Y–H": 3.62, "X–H": 1.59}, "Bader_charges": {"M": 3.6, "X": -1.53, "Y": -0.61, "H": 0.68}, "other_bonds_changed": {"made": {"O–H(H)": 1}}, "gap_at_Γ_eV": {"r²SCAN+rVV10": 5.41, "PBE0-D3(BJ)": 7.44}}, "products": {"distances_Å": {"M–X": 3.55, "M–Y": 2.01, "Y–H": 4.07, "X–H": 0.98}, "Bader_charges": {"M": 3.56, "X": -1.48, "Y": -0.61, "H": 0.68}, "Y's_neighbours_Å": "P 2.01", "gap_at_Γ_eV": {"r²SCAN+rVV10": 5.82, "PBE0-D3(BJ)": 7.77}}, "atoms_about_M_at_the_top_Å": "P(M) 0.00 0.00 0.00; O 0.22 -0.47 -1.44; O 0.10 1.53 0.12; O 0.41 -0.91 1.18; H(H) 1.43 -0.82 1.10; Cl(Y) -2.01 -0.18 0.15; O(X) 2.19 0.09 0.06; Si 0.87 2.64 1.06; Si -0.36 -1.62 -2.47; Si 3.70 -0.06 -0.38; O 2.33 2.98 0.50; O 4.01 -1.16 -1.54; O 4.57 -0.52 0.91; O 4.43 1.27 -0.96", "rates": {"25 °C": {"log10_prefactor_per_s": 11.1, "log10_rate_once_there_per_s": -16.8, "log10_rate_at_1_bar_per_s": -17.2, "its_range_over_the_methods": [-21.6, -16.3], "free_energy_of_reaction_eV": 0.34}, "400 °C": {"log10_prefactor_per_s": 11.3, "log10_rate_once_there_per_s": -1.0, "log10_rate_at_1_bar_per_s": -4.8, "its_range_over_the_methods": [-6.8, -4.5], "free_energy_of_reaction_eV": 0.91}, "900 °C": {"log10_prefactor_per_s": 11.4, "log10_rate_once_there_per_s": 4.3, "log10_rate_at_1_bar_per_s": -0.5, "its_range_over_the_methods": [-1.7, -0.3], "free_energy_of_reaction_eV": 1.64}}}}, {"cell": 1, "atoms_M_and_X": [36, 43], "chosen_for": "being typical", "outcome": "The path has 2 saddles. The barrier counts from another minimum of the molecule's, which lies 0.32 eV under the path's start. The products' lowest form is 0.13 eV under the path's own end.", "over_the_free_gas_and_the_bare_film_eV": {"before the top": {"r²SCAN+rVV10": -0.35, "r²SCAN": -0.04, "rev-vdW-DF2": -0.21, "PBE0-D3(BJ)": -0.28}, "top": {"r²SCAN+rVV10": 1.66, "r²SCAN": 1.98, "rev-vdW-DF2": 1.62, "PBE0-D3(BJ)": 1.73}, "products": {"r²SCAN+rVV10": 0.54, "r²SCAN": 0.85, "rev-vdW-DF2": 0.64, "PBE0-D3(BJ)": 0.6}}, "barrier_eV": {"r²SCAN+rVV10": 2.01, "r²SCAN": 2.02, "rev-vdW-DF2": 1.83, "PBE0-D3(BJ)": 2.01}, "r²SCAN+rVV10": {"zero-point_energies_to_add_eV": {"before the top": 0.06, "top": 0.05, "products": 0.15}, "top's_imaginary_wavenumber_with_the_rest_of_the_film_held_per_cm": 418, "each_step's_start,_saddle_and_end_over_the_path's_start,_at_the_search's_settings,_eV": [[0.0, 1.22, 0.98], [0.98, 1.72, 0.75]], "bare_film": {"M's_neighbours_Å": "O 1.45, O 1.55, O 1.55, O 1.59", "X's_neighbours_Å": "P 1.55, Si 1.63", "angles_at_X_from_M_degrees": [152], "distances_Å": {"M–X": 1.55}, "Bader_charges": {"M": 3.78, "X": -1.61}, "gap_at_Γ_eV": {"r²SCAN+rVV10": 5.77, "PBE0-D3(BJ)": 7.79}}, "before the top": {"distances_Å": {"M–X": 1.55, "M–Y": 3.72, "Y–H": 1.35, "X–H": 5.31}, "Bader_charges": {"M": 3.79, "X": -1.61, "Y": -0.5, "H": 0.46}, "Y's_neighbours_Å": "H 1.35", "gap_at_Γ_eV": {"r²SCAN+rVV10": 5.71, "PBE0-D3(BJ)": 7.54}}, "top": {"distances_Å": {"M–X": 2.16, "M–Y": 2.01, "Y–H": 3.65, "X–H": 1.4}, "Bader_charges": {"M": 3.6, "X": -1.51, "Y": -0.6, "H": 0.68}, "other_bonds_changed": {"made": {"O–H(H)": 1}}, "gap_at_Γ_eV": {"r²SCAN+rVV10": 5.61, "PBE0-D3(BJ)": 7.62}}, "products": {"distances_Å": {"M–X": 2.84, "M–Y": 2.01, "Y–H": 4.85, "X–H": 0.99}, "Bader_charges": {"M": 3.58, "X": -1.49, "Y": -0.61, "H": 0.68}, "Y's_neighbours_Å": "P 2.01", "gap_at_Γ_eV": {"r²SCAN+rVV10": 5.85, "PBE0-D3(BJ)": 7.83}}, "atoms_about_M_at_the_top_Å": "P(M) 0.00 0.00 0.00; O -0.30 1.50 0.01; O -1.14 -0.95 -0.38; O 1.42 -0.40 -0.50; H(H) -0.30 1.59 -1.07; Cl(Y) 0.21 -0.39 1.96; O(X) -0.13 0.62 -2.06; Si -1.48 -2.54 -0.06; Si 0.13 0.61 -3.61; O -0.31 4.17 0.32; O -1.06 3.50 -2.10; O -0.29 -0.81 -4.33; Si -1.56 4.16 -0.70; O 1.65 0.87 -4.14; O -0.78 1.83 -4.23", "rates": {"25 °C": {"log10_prefactor_per_s": 12.5, "log10_rate_once_there_per_s": -21.5, "log10_rate_at_1_bar_per_s": -23.8, "its_range_over_the_methods": [-29.2, -23.2], "free_energy_of_reaction_eV": 1.13}, "400 °C": {"log10_prefactor_per_s": 12.5, "log10_rate_once_there_per_s": -2.5, "log10_rate_at_1_bar_per_s": -7.8, "its_range_over_the_methods": [-10.2, -7.5], "free_energy_of_reaction_eV": 1.72}, "900 °C": {"log10_prefactor_per_s": 12.5, "log10_rate_once_there_per_s": 3.9, "log10_rate_at_1_bar_per_s": -2.3, "its_range_over_the_methods": [-3.6, -2.1], "free_energy_of_reaction_eV": 2.48}}}}, {"cell": 2, "atoms_M_and_X": [34, 103], "chosen_for": "being typical", "outcome": "The path has 2 saddles. The products' lowest form is 0.23 eV under the path's own end.", "over_the_free_gas_and_the_bare_film_eV": {"before the top": {"r²SCAN+rVV10": -0.48, "r²SCAN": -0.22, "rev-vdW-DF2": -0.43, "PBE0-D3(BJ)": -0.45}, "top": {"r²SCAN+rVV10": 1.84, "r²SCAN": 2.13, "rev-vdW-DF2": 1.8, "PBE0-D3(BJ)": 1.92}, "products": {"r²SCAN+rVV10": 0.36, "r²SCAN": 0.63, "rev-vdW-DF2": 0.36, "PBE0-D3(BJ)": 0.39}}, "barrier_eV": {"r²SCAN+rVV10": 2.32, "r²SCAN": 2.35, "rev-vdW-DF2": 2.23, "PBE0-D3(BJ)": 2.37}, "r²SCAN+rVV10": {"zero-point_energies_to_add_eV": {"before the top": 0.06, "top": 0.1, "products": 0.14}, "top's_imaginary_wavenumber_with_the_rest_of_the_film_held_per_cm": 169, "each_step's_start,_saddle_and_end_over_the_path's_start,_at_the_search's_settings,_eV": [[0.0, 1.86, 1.53], [1.82, 2.34, 1.12]], "bare_film": {"M's_neighbours_Å": "O 1.46, O 1.56, O 1.56, O 1.57", "X's_neighbours_Å": "P 1.56, Si 1.62", "angles_at_X_from_M_degrees": [144], "distances_Å": {"M–X": 1.56}, "Bader_charges": {"M": 3.77, "X": -1.6}, "gap_at_Γ_eV": {"r²SCAN+rVV10": 5.94, "PBE0-D3(BJ)": 7.93}}, "before the top": {"distances_Å": {"M–X": 1.55, "M–Y": 4.29, "Y–H": 1.31, "X–H": 4.29}, "Bader_charges": {"M": 3.79, "X": -1.6, "Y": -0.4, "H": 0.39}, "Y's_neighbours_Å": "H 1.31", "gap_at_Γ_eV": {"r²SCAN+rVV10": 5.59, "PBE0-D3(BJ)": 7.38}}, "top": {"distances_Å": {"M–X": 2.18, "M–Y": 2.04, "Y–H": 3.58, "X–H": 1.58}, "Bader_charges": {"M": 3.56, "X": -1.51, "Y": -0.61, "H": 0.68}, "other_bonds_changed": {"made": {"O–H(H)": 1}}, "gap_at_Γ_eV": {"r²SCAN+rVV10": 5.76, "PBE0-D3(BJ)": 7.72}}, "products": {"distances_Å": {"M–X": 3.59, "M–Y": 2.01, "Y–H": 4.36, "X–H": 0.97}, "Bader_charges": {"M": 3.56, "X": -1.46, "Y": -0.61, "H": 0.66}, "Y's_neighbours_Å": "P 2.01", "gap_at_Γ_eV": {"r²SCAN+rVV10": 5.91, "PBE0-D3(BJ)": 7.88}}, "atoms_about_M_at_the_top_Å": "P(M) 0.00 0.00 0.00; O 0.07 1.52 -0.21; O -0.42 -0.69 -1.31; O -0.27 -0.48 1.45; H(H) -1.25 -0.23 1.53; Cl(Y) 1.98 -0.49 0.03; O(X) -2.12 0.33 0.35; Si 0.79 2.57 0.86; Si -0.29 -2.23 -1.88; O 2.32 2.21 0.93; O 1.15 -2.80 -1.53; Si -3.54 -0.25 -0.05; O -1.81 -2.74 1.69; Si -0.61 -2.84 2.82; O -3.76 -0.48 -1.62; O -1.42 0.90 3.78; O -0.64 -1.61 3.84; O -3.79 -1.81 0.54; P -3.29 -2.26 1.93; O -3.39 -1.24 2.99; O -4.81 0.66 0.43", "rates": {"25 °C": {"log10_prefactor_per_s": 11.3, "log10_rate_once_there_per_s": -28.0, "log10_rate_at_1_bar_per_s": -28.2, "its_range_over_the_methods": [-32.7, -27.2], "free_energy_of_reaction_eV": 0.93}, "400 °C": {"log10_prefactor_per_s": 11.6, "log10_rate_once_there_per_s": -5.8, "log10_rate_at_1_bar_per_s": -9.6, "its_range_over_the_methods": [-11.8, -9.4], "free_energy_of_reaction_eV": 1.51}, "900 °C": {"log10_prefactor_per_s": 11.7, "log10_rate_once_there_per_s": 1.7, "log10_rate_at_1_bar_per_s": -3.4, "its_range_over_the_methods": [-4.6, -3.2], "free_energy_of_reaction_eV": 2.23}}}, "doubts": ["Some of these results are doubtful; see the notes after them."], "notes_on_the_results": {"doubts": ["The path's stretches weren't all joined by saddles' own descents, so it may have a further hump."]}}, {"cell": 2, "atoms_M_and_X": [36, 48], "chosen_for": "low products", "outcome": "The path has 2 saddles. With the rest of the film held, the reacting atoms have no unstable vibration at the top, so their softest stands in for it, and any rate is rougher.", "over_the_free_gas_and_the_bare_film_eV": {"before the top": {"r²SCAN+rVV10": -0.37, "r²SCAN": -0.11, "rev-vdW-DF2": -0.29, "PBE0-D3(BJ)": -0.35}, "top": {"r²SCAN+rVV10": 1.19, "r²SCAN": 1.46, "rev-vdW-DF2": 1.13, "PBE0-D3(BJ)": 1.24}, "products": {"r²SCAN+rVV10": -0.24, "r²SCAN": 0.01, "rev-vdW-DF2": -0.22, "PBE0-D3(BJ)": -0.22}}, "barrier_eV": {"r²SCAN+rVV10": 1.56, "r²SCAN": 1.58, "rev-vdW-DF2": 1.42, "PBE0-D3(BJ)": 1.59}, "r²SCAN+rVV10": {"zero-point_energies_to_add_eV": {"before the top": 0.04, "top": 0.11, "products": 0.14}, "each_step's_start,_saddle_and_end_over_the_path's_start,_at_the_search's_settings,_eV": [[0.0, 1.56, 1.29], [1.29, 1.58, 0.15]], "bare_film": {"M's_neighbours_Å": "O 1.45, O 1.57, O 1.58, O 1.59", "X's_neighbours_Å": "P 1.59, Si 1.65", "angles_at_X_from_M_degrees": [136], "distances_Å": {"M–X": 1.59}, "Bader_charges": {"M": 3.76, "X": -1.6}, "gap_at_Γ_eV": {"r²SCAN+rVV10": 5.94, "PBE0-D3(BJ)": 7.93}}, "before the top": {"distances_Å": {"M–X": 1.58, "M–Y": 3.57, "Y–H": 1.29, "X–H": 4.43}, "Bader_charges": {"M": 3.76, "X": -1.6, "Y": -0.34, "H": 0.34}, "Y's_neighbours_Å": "H 1.29", "gap_at_Γ_eV": {"r²SCAN+rVV10": 5.86, "PBE0-D3(BJ)": 7.66}}, "top": {"distances_Å": {"M–X": 2.19, "M–Y": 2.03, "Y–H": 3.62, "X–H": 1.85}, "Bader_charges": {"M": 3.58, "X": -1.53, "Y": -0.59, "H": 0.69}, "other_bonds_changed": {"made": {"O–H(H)": 1}}, "gap_at_Γ_eV": {"r²SCAN+rVV10": 5.41, "PBE0-D3(BJ)": 7.37}}, "products": {"distances_Å": {"M–X": 3.05, "M–Y": 1.99, "Y–H": 4.43, "X–H": 0.98}, "Bader_charges": {"M": 3.58, "X": -1.48, "Y": -0.6, "H": 0.67}, "Y's_neighbours_Å": "P 1.99", "gap_at_Γ_eV": {"r²SCAN+rVV10": 5.95, "PBE0-D3(BJ)": 7.95}}, "atoms_about_M_at_the_top_Å": "P(M) 0.00 0.00 0.00; O -1.47 0.38 -0.22; O 0.93 1.01 0.70; O 0.69 -1.04 -0.93; Cl(Y) -0.34 -1.22 1.58; H(H) 0.83 -0.55 -1.78; O(X) 0.21 1.20 -1.82; Si 0.85 2.62 1.09; Si -2.65 0.20 -1.35; O -2.08 -0.47 -2.70; Si 1.23 1.85 -2.85; O 2.50 0.79 -2.99; O 1.76 3.32 -2.35; O 2.84 -1.86 -3.08; O 0.72 2.08 -4.40", "rates": {"25 °C": {"log10_prefactor_per_s": 10.5, "log10_rate_once_there_per_s": -16.0, "log10_rate_at_1_bar_per_s": -17.0, "its_range_over_the_methods": [-21.5, -15.8], "free_energy_of_reaction_eV": 0.34}, "400 °C": {"log10_prefactor_per_s": 10.9, "log10_rate_once_there_per_s": -0.8, "log10_rate_at_1_bar_per_s": -4.7, "its_range_over_the_methods": [-6.7, -4.2], "free_energy_of_reaction_eV": 0.9}, "900 °C": {"log10_prefactor_per_s": 11.1, "log10_rate_once_there_per_s": 4.3, "log10_rate_at_1_bar_per_s": -0.4, "its_range_over_the_methods": [-1.6, -0.1], "free_energy_of_reaction_eV": 1.63}}}}, {"cell": 2, "atoms_M_and_X": [36, 93], "chosen_for": "being typical", "outcome": "The path has 3 saddles. The barrier counts from another minimum of the molecule's, which lies 0.09 eV under the path's start. That minimum was found close by in another search, which may not be among these runs.", "over_the_free_gas_and_the_bare_film_eV": {"before the top": {"r²SCAN+rVV10": -0.26, "r²SCAN": 0.02, "rev-vdW-DF2": -0.09, "PBE0-D3(BJ)": -0.2}, "top": {"r²SCAN+rVV10": 1.72, "r²SCAN": 2.0, "rev-vdW-DF2": 1.69, "PBE0-D3(BJ)": 1.76}, "products": {"r²SCAN+rVV10": 0.55, "r²SCAN": 0.83, "rev-vdW-DF2": 0.59, "PBE0-D3(BJ)": 0.59}}, "barrier_eV": {"r²SCAN+rVV10": 1.97, "r²SCAN": 1.98, "rev-vdW-DF2": 1.78, "PBE0-D3(BJ)": 1.97}, "r²SCAN+rVV10": {"zero-point_energies_to_add_eV": {"before the top": 0.06, "top": 0.06, "products": 0.14}, "top's_imaginary_wavenumber_with_the_rest_of_the_film_held_per_cm": 357, "each_step's_start,_saddle_and_end_over_the_path's_start,_at_the_search's_settings,_eV": [[0.0, 1.24, 1.17], [1.17, 1.33, 1.24], [1.24, 1.92, 0.77]], "bare_film": {"M's_neighbours_Å": "O 1.45, O 1.57, O 1.58, O 1.59", "X's_neighbours_Å": "P 1.57, Si 1.64", "angles_at_X_from_M_degrees": [132], "distances_Å": {"M–X": 1.57}, "Bader_charges": {"M": 3.76, "X": -1.59}, "gap_at_Γ_eV": {"r²SCAN+rVV10": 5.94, "PBE0-D3(BJ)": 7.93}}, "before the top": {"distances_Å": {"M–X": 1.57, "M–Y": 3.69, "Y–H": 1.35, "X–H": 6.09}, "Bader_charges": {"M": 3.76, "X": -1.59, "Y": -0.5, "H": 0.45}, "Y's_neighbours_Å": "H 1.35", "gap_at_Γ_eV": {"r²SCAN+rVV10": 5.43, "PBE0-D3(BJ)": 7.22}}, "top": {"distances_Å": {"M–X": 2.18, "M–Y": 2.04, "Y–H": 3.64, "X–H": 1.46}, "Bader_charges": {"M": 3.56, "X": -1.5, "Y": -0.6, "H": 0.67}, "other_bonds_changed": {"made": {"O–H(H)": 1}}, "gap_at_Γ_eV": {"r²SCAN+rVV10": 5.52, "PBE0-D3(BJ)": 7.48}}, "products": {"distances_Å": {"M–X": 2.9, "M–Y": 2.0, "Y–H": 4.4, "X–H": 0.97}, "Bader_charges": {"M": 3.56, "X": -1.47, "Y": -0.61, "H": 0.66}, "Y's_neighbours_Å": "P 2.00", "gap_at_Γ_eV": {"r²SCAN+rVV10": 5.92, "PBE0-D3(BJ)": 7.89}}, "atoms_about_M_at_the_top_Å": "P(M) 0.00 0.00 0.00; O -0.22 -1.52 -0.06; O -0.14 0.70 1.37; O -0.37 0.86 -1.24; H(H) -1.28 -1.47 0.08; Cl(Y) 2.04 0.02 -0.01; O(X) -2.15 -0.31 0.21; Si -0.22 2.32 1.66; Si 0.50 1.61 -2.46; O 1.69 0.58 -2.74; Si -3.45 -0.22 -0.70; O -3.11 -0.77 -2.21; O -4.12 1.25 -0.84; O -4.63 -1.17 -0.10", "rates": {"25 °C": {"log10_prefactor_per_s": 12.0, "log10_rate_once_there_per_s": -21.3, "log10_rate_at_1_bar_per_s": -25.0, "its_range_over_the_methods": [-29.9, -24.6], "free_energy_of_reaction_eV": 1.13}, "400 °C": {"log10_prefactor_per_s": 12.2, "log10_rate_once_there_per_s": -2.6, "log10_rate_at_1_bar_per_s": -8.4, "its_range_over_the_methods": [-10.5, -8.2], "free_energy_of_reaction_eV": 1.7}, "900 °C": {"log10_prefactor_per_s": 12.2, "log10_rate_once_there_per_s": 3.7, "log10_rate_at_1_bar_per_s": -2.6, "its_range_over_the_methods": [-3.8, -2.5], "free_energy_of_reaction_eV": 2.44}}}, "doubts": ["Some of these results are doubtful; see the notes after them."], "notes_on_the_results": {"doubts": ["The path's stretches weren't all joined by saddles' own descents, so it may have a further hump."]}}], "run_times": ["r²SCAN+rVV10 relaxation of the film alone, in VASP, 3 runs (110 atoms): 235 to 274 s each on 16 vCPUs (Intel Xeon).", "a search for the reaction's paths with the learned potential PET-MAD and D3(BJ), 12 runs (112 to 113 atoms): 3,585 to 20,558 s each on 8 vCPUs (AMD EPYC, Intel Xeon).", "a search for the reaction's paths with the learned potential PET-MAD and D3(BJ), 3 runs (113 atoms): 3,620 to 5,134 s each on 32 vCPUs (AMD EPYC).", "a search from other gases' saddles with the learned potential PET-MAD and D3(BJ), 3 runs (112 atoms): 3,565 to 5,669 s each on 8 vCPUs (AMD EPYC, Intel Xeon).", "a search for the ways between a path's saddles with the learned potential PET-MAD and D3(BJ), 3 runs (112 atoms): 465 to 815 s each on 8 vCPUs (AMD EPYC, Intel Xeon).", "r²SCAN+rVV10 search for the saddle and its two sides, in VASP, with the learned potential PET-MAD choosing the steps, 6 runs (112 atoms): 2,922 to 6,254 s each on 16 vCPUs (AMD EPYC, Intel Xeon).", "r²SCAN+rVV10 relaxation of the products, in VASP, with the learned potential PET-MAD choosing the steps, 8 runs (112 atoms): 131 to 724 s each on 16 vCPUs (AMD EPYC, Intel Xeon).", "a search for the products' other forms with the learned potential PET-MAD and D3(BJ), 6 runs (112 atoms): 199 to 269 s each on 4 vCPUs (AMD EPYC, Intel Xeon).", "r²SCAN+rVV10 relaxation of the film once the gas is taken out, in VASP, with the learned potential PET-MAD choosing the steps, 8 runs (110 atoms): 255 to 1,135 s each on 16 vCPUs (AMD EPYC, Intel Xeon).", "a search for the molecule's other poses with the learned potential PET-MAD and D3(BJ), 6 runs (112 atoms): 57 to 103 s each on 4 vCPUs (AMD EPYC).", "single points in r²SCAN+rVV10, then rev-vdW-DF2, then r²SCAN, then PBE0-D3(BJ), in VASP, 21 runs (2 to 112 atoms): 176 to 1,911 s each on 16 vCPUs (AMD EPYC, Intel Xeon).", "r²SCAN+rVV10 vibrations of the reacting atoms, by finite differences, in VASP, 24 runs (110 to 112 atoms): 571 to 2,037 s each on 16 vCPUs (AMD EPYC, Intel Xeon).", "r²SCAN+rVV10 single points with no spin, opposed spins and as a triplet, in VASP, 12 runs (112 atoms): 484 to 5,064 s each on 16 vCPUs (AMD EPYC, Intel Xeon).", "r²SCAN+rVV10 relaxation and vibrations of the free gas, in VASP (2 atoms): 303 s on 16 vCPUs (Intel Xeon)."]}